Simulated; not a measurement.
{"formula": "WMoC2", "space_group": "Pmm2", "property": "orbital make-up of the electronic states", "method": {"name": "r²SCAN, with Löwdin's projections of the states", "program": "our DFT code", "known_error": "In our tests on 61 crystals, our DFT code and VASP agreed within 0.05 eV on a centre and 1 point on a share nine times in ten, but another choice of orbitals often changes a share by 10 to 60% of itself, and typically moves a centre by 0.1 eV, or by 0.3 for an early metal's d and 0.7 for a metal's p."}, "notes": ["Our DFT code projects the states on free atoms' orbitals, made orthogonal by Löwdin's method, and our own script averages over energy, so counts and shares are approximate.", "A shell's centre is the mean energy of the middle 80% of its filled states, over all its element's atoms, and its marks are the means around their 10% and 90% points. Its count includes its share of the bonds, so a formally empty shell has one too.", "Energies are from the Fermi level, and states are counted down to −17 eV. A shell may have gaps between its marks, so its centre is a mean and needn't be a level. Weight in a distant band can pull a mark far out, and the centre too.", "Densities of states are of both spins, and are converged to about 5%, except beside narrow peaks and in dips. Those at the Fermi level are averaged over about 0.1 eV, so beside a steep edge they take in its tail.", "The rest of the states lies in shells that aren't named, such as most elements' outer s, or in no orbital, as between the atoms. Most metals' empty p shells aren't projected on, so their neighbours' counts and shares take in part of that weight.", "These states are calculated without spin–orbit coupling, which would split W 5d."], "values": {"filled_shells": {"W 5d": {"electrons_per_atom": 4.6, "centre_eV": -3.84, "lower_mark_eV": null, "upper_mark_eV": -1.0}, "Mo 4d": {"electrons_per_atom": 4.9, "centre_eV": -3.49, "lower_mark_eV": null, "upper_mark_eV": -0.9}, "C 2p": {"electrons_per_atom": 3.3, "centre_eV": -3.99, "lower_mark_eV": -6.5, "upper_mark_eV": -1.5}}, "states_at_the_fermi_level_per_eV_per_atom": 0.17, "mean_states_per_eV_per_atom_in_ranges_from_the_fermi_level": {"−1.5 to 0 eV": 0.49, "−0.3 to 0 eV": 0.18, "0 to 0.3 eV": 0.15, "0 to 1.5 eV": 0.17}, "shares_at_the_fermi_level_percent": {"W 5d": 36, "Mo 4d": 35, "C 2p": 22, "the rest": 6}, "states_at_the_fermi_level_per_eV_per_atom_of_its_element": {"W 5d": 0.25, "Mo 4d": 0.24, "C 2p": 0.078}}, "structure": {"cell": {"a": 2.827, "b": 2.913, "c": 5.043}, "sites": [["W", "1a", 0, 0, 0], ["Mo", "1b", 0, 0.5, 0.4988], ["C", "1c", 0.5, 0, 0.3311], ["C", "1d", 0.5, 0.5, 0.8347]], "relaxed_in": "r²SCAN", "starting_structure": "a calculated one from the Materials Project"}, "ground_state": {"method": "r²SCAN", "program": "our DFT code", "energy_above_hull_meV_per_atom": 1, "magnetic_order": "none"}, "notes_on_the_results": {"notes": ["Part of W 5d lies far down, among the s bands, which pull its lower mark down to −9.5 eV, so that isn't given as a value.", "Part of Mo 4d lies far down, among the s bands, which pull its lower mark down to −8.8 eV, so that isn't given as a value.", "Within 1.5 eV of the Fermi level the density of states, per eV and atom and averaged over about 0.1 eV, is highest (0.93) at the lower end of that range. Within 1.5 eV of the Fermi level it is lowest (0.11) at +0.55 eV."]}, "run_times": {"this_property": ["Our DFT code, r²SCAN single point with density of states (4 atoms, 1,092 k-points, 6,578-point k-mesh for the density of states): 42 s on 4 vCPUs (AMD EPYC)."]}}